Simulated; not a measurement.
{"material": "amorphous SiO₂/largely crystalline HfO₂ with an oxide layer of 50% Ge and 50% V, at 3.6×10¹⁴ cations/cm²", "family": "thinner and thicker dipole layers between amorphous silica and largely crystalline hafnia", "design": {"dopant": "V", "codopant": "Ge", "share": 50, "cations": 4}, "added_cations_1e14_per_cm2": {"Ge": 1.81, "V": 1.81}, "method": "Learned potentials made this structure. NEP89 quenched the two films, and PET-MAD relaxed them, and then, with every mass set to 25 u, melted the middle of the stack at 5000 K, held it at 3200 K for 4.5 ps, cooled it to 1400 K in 9 ps and then to 100 K, and relaxed it. r²SCAN at 500 eV (PAW, Γ point, dipole correction) then relaxed it for up to 12 steps, towards 0.12 eV/Å. Atoms tagged 0 stayed where the potentials put them, and those tagged 2 moved as one body. The undoped stacks' and crystalline oxides' values were calculated beforehand in the DFT code, with the same PAW files. A threshold shift is the vacuum step of a blank, which is the same stack with a layer of HfO₂, less this stack's. The blank's layer has as many cations as this one. What HSE06 adds to the blank is taken from a blank with eight. No cell was tested for whether bonds still join the silica to the hafnia.", "check_against_measurements": "At this dose the method failed its check. With La, Al and Y, mean shifts from the blank were 0.165 V off, where predicting no shift gives 0.166, though the three came out in the measured order. From the stack with no layer, which wasn't the check's zero, they were 0.05 V off. The measured values were interpolated or scaled from other doses, and the other elements and quantities are unchecked at this one. No measured shift was compared for Ge. No measured shift was compared for V.", "limits": "There is no silicon channel, gate metal or fixed charge, and the layer was put at the interface by hand. The potentials have no explicit long-range electrostatics. PET-MAD's energies favour large dipoles more than r²SCAN's do, so it probably exaggerates differences between layers. The slab's free faces can set its gap. The melt's height is fixed by an assumed volume for each oxide, which the added thickness mostly repeats.", "note": "This is one small glass. Its step scatters from glass to glass by 0.6 to 1.2 V, depending on the layer, so only the mean of many is a prediction. A state's shares are as the DFT code divides it among the atoms, and another division would give other shares.", "zero_of_the_shifts": "The blank only adds HfO₂ to HfO₂, which should shift nothing, yet its vacuum step lies 0.21 ± 0.05 V from that of the stack with no layer, for an unknown cause. So the zero of these shifts is unsure by about that much, and those from the blank were mostly more negative than the measured ones. This layer's mean shift is negative from the blank and positive from the stack with no layer, so the calculation doesn't show which way it moves a threshold.", "threshold_shift_of_all_cells_V": {"mean": -0.14, "standard_error": 0.072, "cells": 121, "mean_from_the_stack_with_no_layer": 0.063}, "r2SCAN": {"vacuum_step_hafnia_less_silica_eV": 0.395, "slab_gap_eV": 1.926, "highest_filled_state_shares": {"O": 0.96, "Si": 0.0, "Hf": 0.04, "V": 0.0, "Ge": 0.0}, "lowest_empty_state_shares": {"O": 0.25, "Si": 0.01, "Hf": 0.03, "V": 0.71, "Ge": 0.0}, "threshold_shift_V": -1.771, "largest_force_left_eV_per_angstrom": 0.068, "dopants": {"Ge": {"effective_coordination_number": 4.41, "oxygen_bond_angstrom": 1.79, "share_of_its_oxygens_on_Si": 0.62, "share_of_its_oxygens_on_Hf": 0.38}, "V": {"effective_coordination_number": 4.28, "oxygen_bond_angstrom": 1.741, "share_of_its_oxygens_on_Si": 0.11, "share_of_its_oxygens_on_Hf": 0.89}}, "Si_O_Si_bridges": 42, "oxygens_on_one_Si": 11, "O_O_bonds": 0}, "structure_from_the_learned_potentials": {"cell_angstrom": [10.5, 10.5, 28.0], "elements": "O O O O Si O O Si O O O Si O O Si O O Si O O O O O O O O O O Si O Si O Si O O Si O Si O O O O Si O Si O O Si O O Si Si Si O O Si O O O O O Si Si O Si Si O Si Si Si O O O O O O O O O O Hf Hf Hf Hf Hf O Hf O O Hf Hf O O O O O O O O Hf O O O Hf Hf O Hf O O Hf Hf O Hf O O Hf O O O O O O Hf O O Hf Hf Hf O O Hf Hf Hf O Hf O O O O O O O O O O V O O O Ge O Ge O V O O O", "tags": "0100001010110000100011001011011001110111011010101010100011111110001101102121212122212111221212222211221212211112222121111221121121112222111112211111111111111", "positions_angstrom": [[1.927, 1.31, 7.685], [9.429, 5.102, 14.687], [3.949, 4.829, 5.914], [0.362, 1.265, 5.564], [1.901, 1.433, 6.052], [4.692, 8.739, 5.43], [3.741, 5.365, 14.195], [2.369, 4.428, 6.044], [0.166, 9.2, 11.902], [0.579, 6.617, 7.488], [5.164, 1.927, 14.718], [2.841, 6.495, 13.491], [9.398, 4.539, 7.265], [5.057, 4.369, 8.115], [8.849, 8.543, 6.11], [2.846, 0.21, 5.538], [6.915, 0.973, 16.544], [0.757, 1.27, 8.802], [10.086, 7.746, 5.389], [2.122, 8.178, 5.909], [7.997, 8.896, 12.473], [0.908, 2.639, 9.695], [7.41, 8.107, 5.477], [7.438, 3.297, 8.49], [4.332, 2.309, 9.851], [5.612, 6.641, 6.724], [4.705, 8.007, 9.738], [2.75, 9.028, 11.084], [5.364, 5.053, 6.684], [0.732, 1.293, 13.729], [5.335, 1.229, 10.587], [6.166, 9.104, 7.548], [8.04, 3.655, 7.013], [1.371, 4.205, 11.934], [0.263, 5.049, 9.674], [9.392, 8.175, 9.218], [9.86, 1.13, 7.997], [9.124, 9.726, 11.676], [4.907, 0.747, 12.064], [2.98, 4.456, 9.87], [2.357, 2.89, 5.491], [8.786, 9.413, 10.088], [9.71, 1.735, 13.304], [6.804, 4.389, 6.203], [1.53, 3.947, 10.401], [1.598, 4.3, 7.5], [5.324, 8.384, 12.308], [5.981, 8.136, 6.24], [8.397, 4.24, 10.66], [1.528, 5.65, 5.289], [6.703, 8.345, 13.27], [9.491, 1.085, 6.41], [4.485, 3.905, 9.564], [8.904, 10.156, 5.958], [3.611, 9.394, 7.736], [0.962, 7.053, 5.971], [3.343, 6.724, 11.931], [0.507, 8.171, 9.561], [8.786, 6.73, 9.721], [1.07, 0.135, 9.874], [8.796, 1.532, 14.604], [9.328, 5.528, 10.617], [4.068, 8.029, 11.26], [8.875, 8.168, 7.684], [4.966, 9.235, 8.627], [0.256, 5.11, 8.003], [5.794, 4.348, 10.446], [7.121, 3.45, 10.071], [3.306, 9.262, 6.136], [1.2, 9.219, 10.636], [5.352, 10.494, 9.547], [8.444, 2.309, 6.19], [2.559, 6.628, 22.649], [3.565, 8.68, 18.182], [2.554, 1.379, 22.652], [6.33, 9.41, 14.448], [6.056, 9.068, 22.707], [9.732, 3.279, 12.876], [4.304, 1.418, 20.697], [9.11, 7.959, 18.521], [9.557, 5.257, 21.177], [4.307, 2.672, 22.281], [0.808, 7.92, 22.279], [6.035, 2.921, 16.166], [7.805, 7.921, 22.279], [1.019, 4.974, 16.618], [2.833, 8.7, 16.174], [9.979, 0.01, 18.715], [7.806, 1.421, 20.696], [0.807, 2.67, 22.28], [1.141, 1.392, 18.317], [2.557, 9.069, 22.711], [8.672, 9.627, 16.538], [0.808, 4.142, 20.891], [0.803, 1.42, 20.695], [2.557, 3.82, 22.709], [9.555, 6.625, 22.649], [7.804, 6.671, 20.694], [2.431, 0.116, 19.216], [6.564, 9.506, 16.903], [6.055, 6.627, 22.649], [9.557, 3.816, 22.702], [10.102, 2.669, 17.814], [2.559, 0.007, 21.182], [7.656, 6.452, 18.571], [6.056, 1.378, 22.652], [6.056, 5.257, 21.178], [6.008, 10.098, 18.737], [5.932, 5.346, 19.04], [2.845, 4.87, 15.881], [4.147, 0.276, 18.235], [7.806, 9.394, 20.891], [6.057, 0.007, 21.182], [9.557, 9.065, 22.702], [6.057, 3.819, 22.706], [8.864, 1.436, 16.546], [4.304, 6.668, 20.692], [9.272, 5.252, 18.907], [2.898, 7.906, 14.304], [3.047, 5.375, 18.985], [4.485, 4.236, 16.859], [4.306, 4.142, 20.892], [4.306, 7.919, 22.279], [2.445, 2.806, 18.655], [4.669, 9.848, 16.271], [7.807, 2.672, 22.28], [4.794, 0.237, 13.993], [4.146, 3.635, 18.798], [4.307, 9.392, 20.892], [2.85, 0.006, 14.496], [9.711, 4.527, 17.109], [4.295, 6.884, 18.476], [9.558, 0.007, 21.18], [0.81, 9.393, 20.893], [2.557, 5.257, 21.179], [7.806, 4.143, 20.89], [5.11, 2.092, 17.951], [6.502, 4.407, 14.852], [7.121, 6.942, 13.943], [3.358, 6.756, 16.634], [9.148, 0.791, 12.087], [9.557, 1.375, 22.652], [0.806, 6.668, 20.695], [6.183, 7.603, 17.692], [8.006, 3.276, 16.679], [1.758, 1.25, 15.177], [0.366, 0.884, 16.259], [9.788, 5.977, 12.057], [2.593, 0.648, 16.884], [7.72, 5.591, 14.905], [8.128, 5.987, 16.625], [0.057, 4.835, 13.19], [0.892, 8.65, 16.902], [9.917, 9.125, 17.66], [6.81, 1.966, 10.643], [1.334, 5.875, 13.882], [2.291, 2.826, 15.299]]}, "structure_after_r2SCAN": {"cell_angstrom": [10.5, 10.5, 28.0], "elements": "O O O O Si O O Si O O O Si O O Si O O Si O O O O O O O O O O Si O Si O Si O O Si O Si O O O O Si O Si O O Si O O Si Si Si O O Si O O O O O Si Si O Si Si O Si Si Si O O O O O O O O O O Hf Hf Hf Hf Hf O Hf O O Hf Hf O O O O O O O O Hf O O O Hf Hf O Hf O O Hf Hf O Hf O O Hf O O O O O O Hf O O Hf Hf Hf O O Hf Hf Hf O Hf O O O O O O O O O O V O O O Ge O Ge O V O O O", "tags": "0100001010110000100011001011011001110111011010101010100011111110001101102121212122212111221212222211221212211112222121111221121121112222111112211111111111111", "positions_angstrom": [[1.927, 1.31, 7.685], [9.414, 5.061, 14.558], [3.949, 4.829, 5.914], [0.362, 1.265, 5.564], [1.901, 1.433, 6.052], [4.692, 8.739, 5.43], [3.784, 5.341, 14.038], [2.369, 4.428, 6.044], [0.118, 9.206, 11.86], [0.579, 6.617, 7.488], [5.014, 1.875, 14.511], [2.881, 6.461, 13.347], [9.398, 4.539, 7.265], [5.057, 4.369, 8.115], [8.849, 8.543, 6.11], [2.846, 0.21, 5.538], [6.822, 0.966, 16.288], [0.757, 1.27, 8.802], [10.086, 7.746, 5.389], [2.122, 8.178, 5.909], [7.95, 8.927, 12.364], [0.902, 2.638, 9.686], [7.41, 8.107, 5.477], [7.438, 3.297, 8.49], [4.321, 2.316, 9.824], [5.612, 6.641, 6.724], [4.699, 7.993, 9.68], [2.729, 9.001, 11.034], [5.364, 5.053, 6.684], [0.663, 1.245, 13.514], [5.327, 1.23, 10.543], [6.166, 9.104, 7.548], [8.04, 3.655, 7.013], [1.426, 4.211, 11.911], [0.257, 5.038, 9.66], [9.39, 8.169, 9.207], [9.86, 1.13, 7.997], [9.088, 9.751, 11.594], [4.869, 0.672, 11.964], [2.969, 4.461, 9.818], [2.357, 2.89, 5.491], [8.771, 9.428, 10.01], [9.66, 1.756, 13.141], [6.804, 4.389, 6.203], [1.54, 3.942, 10.382], [1.598, 4.3, 7.5], [5.296, 8.343, 12.208], [5.981, 8.136, 6.24], [8.374, 4.27, 10.643], [1.528, 5.65, 5.289], [6.685, 8.292, 13.138], [9.491, 1.085, 6.41], [4.475, 3.91, 9.558], [8.904, 10.156, 5.958], [3.611, 9.394, 7.736], [0.962, 7.053, 5.971], [3.322, 6.652, 11.763], [0.5, 8.163, 9.54], [8.78, 6.728, 9.702], [1.068, 0.129, 9.858], [8.715, 1.582, 14.414], [9.328, 5.534, 10.603], [4.038, 7.995, 11.188], [8.875, 8.168, 7.684], [4.966, 9.235, 8.627], [0.256, 5.11, 8.003], [5.776, 4.363, 10.438], [7.104, 3.467, 10.07], [3.306, 9.262, 6.136], [1.18, 9.214, 10.622], [5.372, 10.518, 9.482], [8.444, 2.309, 6.19], [2.456, 6.667, 22.358], [3.458, 8.691, 17.905], [2.452, 1.417, 22.361], [6.308, 9.309, 14.345], [5.954, 9.107, 22.417], [9.746, 3.296, 12.704], [4.201, 1.457, 20.407], [8.977, 7.976, 18.204], [9.455, 5.296, 20.887], [4.204, 2.71, 21.991], [0.705, 7.959, 21.988], [5.946, 2.9, 15.895], [7.703, 7.96, 21.988], [0.938, 4.899, 16.451], [2.734, 8.715, 15.932], [9.858, 0.026, 18.412], [7.703, 1.46, 20.406], [0.704, 2.709, 21.989], [1.052, 1.436, 18.076], [2.455, 9.107, 22.42], [8.604, 9.647, 16.229], [0.706, 4.181, 20.6], [0.7, 1.458, 20.405], [2.454, 3.858, 22.418], [9.453, 6.664, 22.359], [7.701, 6.709, 20.404], [2.33, 0.137, 18.931], [6.502, 9.503, 16.657], [5.952, 6.666, 22.359], [9.454, 3.855, 22.412], [9.959, 2.678, 17.665], [2.456, 0.046, 20.892], [7.537, 6.454, 18.3], [5.954, 1.417, 22.361], [5.954, 5.296, 20.888], [5.918, 10.116, 18.488], [5.823, 5.351, 18.76], [2.753, 4.862, 15.682], [4.062, 0.284, 17.978], [7.704, 9.432, 20.601], [5.954, 0.046, 20.891], [9.455, 9.104, 22.412], [5.955, 3.858, 22.415], [8.769, 1.455, 16.367], [4.202, 6.707, 20.402], [9.173, 5.301, 18.658], [2.951, 7.92, 14.056], [2.964, 5.367, 18.687], [4.448, 4.253, 16.594], [4.204, 4.18, 20.601], [4.204, 7.958, 21.989], [2.384, 2.825, 18.314], [4.597, 9.855, 16.032], [7.704, 2.71, 21.989], [4.72, 0.138, 13.887], [4.091, 3.642, 18.536], [4.204, 9.43, 20.602], [2.756, -0.039, 14.269], [9.618, 4.511, 16.908], [4.195, 6.896, 18.199], [9.456, 0.045, 20.889], [0.708, 9.432, 20.602], [2.454, 5.295, 20.888], [7.704, 4.182, 20.6], [5.008, 2.087, 17.666], [6.502, 4.281, 14.483], [7.137, 6.85, 13.671], [3.219, 6.763, 16.386], [9.09, 0.826, 11.917], [9.454, 1.413, 22.361], [0.703, 6.706, 20.404], [6.075, 7.623, 17.437], [7.896, 3.277, 16.465], [1.707, 1.258, 14.954], [0.287, 1.015, 16.032], [9.855, 5.997, 12.007], [2.498, 0.629, 16.609], [7.67, 5.496, 14.667], [7.986, 5.95, 16.371], [0.088, 4.818, 13.134], [0.782, 8.673, 16.586], [9.815, 9.137, 17.366], [6.787, 1.984, 10.631], [1.38, 5.852, 13.842], [2.229, 2.84, 15.007]]}, "run_times": ["melt and quench of 2 cells with the learned potential PET-MAD, 64 runs (157 atoms): 1,964 to 4,456 s each on 4 vCPUs (AMD EPYC, Intel Xeon).", "r²SCAN relaxation, 128 runs (157 atoms): 90 to 927 s each on 16 vCPUs (AMD EPYC, Intel Xeon).", "HSE06 single point, 4 runs (157 atoms): 409 to 701 s each on 16 vCPUs (AMD EPYC)."]}